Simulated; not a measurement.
{"title": "N₂H₄(g) → N₂H₃* + H*, at an adatom and the nearest rest atom (bare In and bare In) on InN(0001)-2×2 with In adatoms", "sort": "dissociative adsorption", "process": "epitaxy on InN from the vapour, or its doping, pretreatment or contamination", "equation": "N₂H₄(g) → N₂H₃* + H*", "surface": "InN(0001)-2×2 with In adatoms: the face that ends in In, with one adatom over a second-layer atom (the T4 site) and one rest atom in each 2×2 unit. It is clean. The site is an adatom and the nearest rest atom (In and In), which are bare. In the equation, * marks a group on the surface.", "molecules": ["hydrazine"], "series": [{"series": "dissociative adsorption, as the crystal changes (reaction: N₂H₄(g) → N₂H₃* + H*; face: (0001)-2×2 with metal adatoms; cover of the other sites: none; site: an adatom and the nearest rest atom)", "what_changes": "the crystal", "here": "InN, at an adatom and the nearest rest atom (bare In and bare In)"}, {"series": "dissociative adsorption, as the reaction changes (crystal: InN; face: (0001)-2×2 with metal adatoms; cover of the other sites: none; at an adatom and the nearest rest atom (bare In and bare In))", "what_changes": "the reaction", "here": "N₂H₄(g) → N₂H₃* + H*"}, {"series": "dissociative adsorption, as the face changes (reaction: N₂H₄(g) → N₂H₃* + H*; crystal: InN; cover of the other sites: none)", "what_changes": "the face", "here": "(0001)-2×2 with metal adatoms, at an adatom and the nearest rest atom (bare In and bare In)"}], "method": {"slab": "The slab has 8 atomic layers, and was built at the bulk's r²SCAN+rVV10 lattice constants. Its lowest two layers are held, as is the underside's ending of H on three dangling bonds in four and BF₃ on the fourth. The top's reconstruction and cover were chosen, and weren't tested against others. For this record DFT relaxed all but the 45 held atoms of the slab's 120 (In₅₁B₃N₄₈H₉F₉), in a periodic cell of 12.25 by 12.25 Å at 120° (1.30 nm²) that is 27.5 Å high.", "dft": "Plane-wave PAW DFT in our DFT code, with a cutoff of 570 eV (around which the plane waves fade out), a 2×2 mesh of k-points shifted from Γ by 0.5 and 0.5 of a step, Gaussian smearing of 0.02 eV and a dipole correction. Each gas is one molecule in a box, at the same cutoff. Structures were converged on r²SCAN+rVV10's own forces, to 0.03 eV/Å unless a doubt says otherwise, by our optimiser, in which a learned potential only chooses the next point. Each energy is then a single point with a search for lower electronic states, magnetic ones included. The values in HSE06-D3(BJ), rev-vdW-DF2 and RPBE are such single points on r²SCAN+rVV10's structures, and not those methods' own minima or saddles. RPBE has no dispersion term, so can put a state that dispersion binds, as it does a large adsorbed molecule, far too high.", "search": "Paths were searched with the potential PET-MAD (PET-MAD-S 1.6, learned from r²SCAN without spin), with D3(BJ) added. From 2 choices of reacting atoms it relaxed 126 poses with the bonds half made, tried to climb from 17 of them to saddles, and drove the bonds from 10 other starts, and found 22 paths, repeats included. The choices were of these sorts: N₂H₃ goes to the In adatom and H to the In rest atom; N₂H₃ goes to the In rest atom and H to the In adatom. 3 of the lowest paths were then tried in DFT. The record gives one that runs downhill from the gas if there is one, and otherwise the lowest, preferring those without side reactions. Each saddle has a negative curvature in DFT, and was followed down on both sides. A lower path, or another reaction altogether, may exist. Any barrier between the gas and the path's start wasn't searched for in DFT.", "zero_point_terms": "They are harmonic, from the vibrations of 14 atoms at and around the reacting bonds, with all the others held. Each is for r²SCAN+rVV10's own states, and needn't suit a method whose value is between others.", "warnings": "The optimiser's points go through the program's interface for dynamics, which can warn of a trajectory's energy whenever the search jumps to an unrelated structure. A real change of electronic state at a given structure shows against its single point, and is then listed as a doubt."}, "known_errors": ["This sort of step missed our check against measurements. Against 3 measured activation energies of hydrides' and HCl's sticking on Si(001) and Ge(001), with zero-point terms added and the lowest of our mechanisms for each, r²SCAN+rVV10 was off by 0.33 eV on average (98% of their mean size), and too low in each. On the same structures the error was 0.26 eV (77%) in HSE06-D3(BJ), 0.21 eV (62%) in rev-vdW-DF2, 0.19 eV (57%) in RPBE. An apparent activation energy of sticking is only a rough measure of the saddle's energy from the gas.", "In 94 random steps of this kind, a second search with two to four times the tries found a path more than 0.1 eV lower, or one with no barrier, in 6, where barriers averaged 1.0 eV. Six slower ones hadn't ended, and neither search can find a mechanism that wasn't among its routes.", "On our structures, mostly of non-metals, VASP's single points repeated 133 of r²SCAN+rVV10's barriers to 0.008 eV on average (1% of their mean size), and 159 reaction energies to 0.012 eV (1%). A finer k-mesh moved such values by under 0.01 eV on average (under 1%), and by 0.17 eV at most.", "Energies are electronic ones, extrapolated to no smearing, with no zero-point, thermal or entropy terms and no spin–orbit coupling. They hold for this slab and coverage, and the slab's size wasn't varied for this case."], "doubts": ["Some of these results are doubtful; see the notes after them."], "reacting_bonds": {"site_and_mechanism": "N₂H₃ goes to the In rest atom and H to the In adatom", "bonds_to_form": ["N122–In3", "H123–In119"], "bonds_to_break": ["N122–H123"]}, "outcome": "One saddle was found on the path.", "values": [{"quantity": "barrier", "definition": "The energy of the saddle less that of the path's start.", "eV": {"r²SCAN+rVV10": 1.35, "HSE06-D3(BJ)": 1.46, "rev-vdW-DF2": 1.35, "RPBE": 1.37}, "agreement": "The slab's 3 methods with dispersion span 0.11 eV, or 8% of r²SCAN+rVV10's value.", "zero_point_term_to_add_eV": {"r²SCAN+rVV10": -0.24}}, {"quantity": "saddle's energy from the gas", "definition": "The energy of the saddle less that of the reactants apart. It's negative where the saddle lies below the gas's level.", "eV": {"r²SCAN+rVV10": -0.32, "HSE06-D3(BJ)": -0.2, "rev-vdW-DF2": -0.16, "RPBE": 0.5}, "agreement": "The slab's 3 methods with dispersion agree on the sign, and span 0.16 eV, or 50% of r²SCAN+rVV10's value. RPBE, without dispersion, has the opposite sign to r²SCAN+rVV10.", "zero_point_term_to_add_eV": {"r²SCAN+rVV10": -0.15}}, {"quantity": "reverse barrier", "definition": "The energy of the saddle less that of the path's end.", "eV": {"r²SCAN+rVV10": 0.87, "HSE06-D3(BJ)": 0.95, "rev-vdW-DF2": 0.78, "RPBE": 0.85}, "agreement": "The slab's 3 methods with dispersion span 0.17 eV, or 20% of r²SCAN+rVV10's value.", "zero_point_term_to_add_eV": {"r²SCAN+rVV10": -0.04}}, {"quantity": "adsorption energy", "definition": "The energy of the path's start less that of the reactants apart. It's negative where the gas binds. The value includes a change of the surface's own, in which In4–In119 parted. Only places near the reacting sites were searched.", "eV": {"r²SCAN+rVV10": -1.67, "HSE06-D3(BJ)": -1.67, "rev-vdW-DF2": -1.51, "RPBE": -0.86}, "agreement": "The slab's 3 methods with dispersion agree on the sign, and span 0.16 eV, or 10% of r²SCAN+rVV10's value. RPBE, without dispersion, has the same sign as r²SCAN+rVV10.", "zero_point_term_to_add_eV": {"r²SCAN+rVV10": 0.09}}, {"quantity": "reaction energy", "definition": "The energy of the path's end less that of the reactants apart. It's negative where the step releases energy. The product is the minimum in which this path ends, and may not be the lowest.", "eV": {"r²SCAN+rVV10": -1.19, "HSE06-D3(BJ)": -1.15, "rev-vdW-DF2": -0.93, "RPBE": -0.35}, "agreement": "The slab's 3 methods with dispersion agree on the sign, and span 0.26 eV, or 22% of r²SCAN+rVV10's value. RPBE, without dispersion, has the same sign as r²SCAN+rVV10.", "zero_point_term_to_add_eV": {"r²SCAN+rVV10": -0.11}}, {"quantity": "reaction energy to the lowest product found", "definition": "The same equation's energy, to the lowest product of a separate search over sites and conformers, which a learned potential proposed and DFT relaxed. No path to that product was calculated. This case's series take this value. Its route or site, before it relaxed: N₂H₃ goes to the In rest atom and H to the In adatom. In it In3 is bonded to N15, N17, N13, N122 and In120; In119 is bonded to H123, In4, In6 and In1; N122 is bonded to H124, N121, In3 and In120; H123 is bonded to In1 and In119.", "eV": {"r²SCAN+rVV10": -1.53, "HSE06-D3(BJ)": -1.48, "rev-vdW-DF2": -1.35, "RPBE": -0.68}, "agreement": "The slab's 3 methods with dispersion agree on the sign, and span 0.18 eV, or 12% of r²SCAN+rVV10's value. RPBE, without dispersion, has the same sign as r²SCAN+rVV10."}], "rate_constants": {"about": "log₁₀ of rates in s⁻¹ over one saddle at one site, by harmonic transition-state theory. Each takes its method's energies, and r²SCAN+rVV10's quantum vibrations of the atoms that the zero-point terms cover, with those under 50 cm⁻¹ raised to that. The spread is that of the methods with dispersion. It isn't the whole error, since tunnelling, other paths, anharmonic motion and the other atoms' entropy are left out. None is given where a barrier is too low for the theory, or from a molecule that the method binds by under 3kT. They haven't been checked against measurements, and aren't rates of growth or etching.", "tables": [{"of": "From the gas over the saddle. It's for a free site and an ideal gas at 1 Torr, and holds while adsorbed molecules mostly desorb again. None is given where they would mostly fill the site.", "rates": [{"celsius": 400, "log10_per_second": {"r²SCAN+rVV10": null, "HSE06-D3(BJ)": null, "rev-vdW-DF2": 3.3, "RPBE": -1.6}}, {"celsius": 550, "log10_per_second": {"r²SCAN+rVV10": 4.0, "HSE06-D3(BJ)": 3.3, "rev-vdW-DF2": 3.0, "RPBE": -1.0}, "spread_in_decades": 1.0}, {"celsius": 700, "log10_per_second": {"r²SCAN+rVV10": 3.7, "HSE06-D3(BJ)": 3.1, "rev-vdW-DF2": 2.9, "RPBE": -0.6}, "spread_in_decades": 0.8}]}, {"of": "From the path's start over the saddle. The molecule can desorb instead, so this doesn't rank gases by how readily they react.", "rates": [{"celsius": 400, "log10_per_second": {"r²SCAN+rVV10": 4.4, "HSE06-D3(BJ)": 3.6, "rev-vdW-DF2": 4.5, "RPBE": 4.3}, "spread_in_decades": 0.9}, {"celsius": 550, "log10_per_second": {"r²SCAN+rVV10": 6.1, "HSE06-D3(BJ)": 5.4, "rev-vdW-DF2": 6.1, "RPBE": 6.0}, "spread_in_decades": 0.7}, {"celsius": 700, "log10_per_second": {"r²SCAN+rVV10": 7.2, "HSE06-D3(BJ)": 6.6, "rev-vdW-DF2": 7.2, "RPBE": 7.1}, "spread_in_decades": 0.6}]}, {"of": "Backwards from the path's end over the saddle.", "rates": [{"celsius": 400, "log10_per_second": {"r²SCAN+rVV10": 6.7, "HSE06-D3(BJ)": 6.1, "rev-vdW-DF2": 7.4, "RPBE": 6.8}, "spread_in_decades": 1.3}, {"celsius": 550, "log10_per_second": {"r²SCAN+rVV10": 7.9, "HSE06-D3(BJ)": 7.4, "rev-vdW-DF2": 8.5, "RPBE": 8.0}, "spread_in_decades": 1.1}, {"celsius": 700, "log10_per_second": {"r²SCAN+rVV10": 8.7, "HSE06-D3(BJ)": 8.3, "rev-vdW-DF2": 9.2, "RPBE": 8.8}, "spread_in_decades": 0.9}]}]}, "notes": ["HSE06-D3(BJ)'s values are less sure, since the program warned of the path's start (gap may close).", "In HSE06-D3(BJ) the total moment of the saddle and the path's end doesn't fit the number of electrons, since levels are partly filled over the k-points. A state with a gap may lie lower in that method.", "In rev-vdW-DF2 the atoms' moments differ much from r²SCAN+rVV10's in the surface before the step.", "RPBE's values are less sure, since the program warned of the saddle and the path's end (changed spin).", "In RPBE the atoms' moments differ much from r²SCAN+rVV10's in the surface before the step."], "states": {"about": "All of these are r²SCAN+rVV10's, unless a key names another method. An atom's number is its place in the cell, and a bonded neighbour is any atom within about 1.3 times the sum of the covalent radii, which at a saddle can be a mere contact. Energies count from the surface before the step, with any arriving gas far away. An imaginary wavenumber is from DFT's curvature along a direction that the optimiser's model gave, so its size is a lower limit. Stiff vibrations are the harmonic ones above 1300 cm⁻¹, of the atoms around the reacting bonds alone. Atoms' moments are Hirshfeld's. A slab's gap and edges are those of the whole thin slab at its k-points, surface states and underside included, so they aren't the material's own. Those points omit Γ, so they can overstate even the slab's gap, and serve only to compare states. Where a molecule has no bound empty level, its LUMO is a state of its box. The dipole is the whole cell's, and is positive where its positive end is on top.", "in_order": [{"state": "the surface before the step", "is": "a minimum", "bonded_neighbours_Å": {"In3": "N17 2.11, N15 2.11, N13 2.11", "In119": "In1 2.82, In4 2.84, In6 2.84"}, "bader_charges_e": {"In3": 1.45, "In119": 0.04}, "gap_eV": {"r²SCAN+rVV10": 0.1, "HSE06-D3(BJ)": 0.28}, "band_edges_from_the_vacuum_eV": {"r²SCAN+rVV10": {"highest_filled": -4.46, "lowest_empty": -4.36}, "HSE06-D3(BJ)": {"highest_filled": -4.49, "lowest_empty": -4.21}}, "dipole_e_Å": 1.6}, {"state": "the arriving gas", "is": "a molecule of N₂H₄", "lengths_Å": {"N122–H123": 1.01}, "stiff_vibrations_per_cm": [1305, 1338, 1673, 1688, 3439, 3453, 3548, 3554], "bonded_neighbours_Å": {"N122": "H123 1.01, H124 1.02, N121 1.43", "H123": "N122 1.01"}, "bader_charges_e": {"N122": -0.69, "H123": 0.35}, "homo_lumo_gap_eV": {"r²SCAN+rVV10": 5.76, "HSE06-D3(BJ)": 6.3}}, {"state": "the path's start", "is": "a minimum", "energy_eV": -1.67, "lengths_Å": {"N122–In3": 2.34, "H123–In119": 3.51, "N122–H123": 1.02}, "stiff_vibrations_per_cm": [1378, 1599, 1659, 3301, 3305, 3387, 3457], "bonded_neighbours_Å": {"In3": "N17 2.13, N13 2.13, N15 2.14, N122 2.34", "In119": "N121 2.57, In6 2.91, In1 2.97", "N122": "H123 1.02, H124 1.03, N121 1.44, In3 2.34", "H123": "N122 1.02"}, "bader_charges_e": {"In3": 1.53, "In119": 0.16, "N122": -0.79, "H123": 0.4, "sum over the atoms from the gas": 0.03}, "moments_muB": {"cell": 1.0, "In119": 0.42}, "gap_eV": {"r²SCAN+rVV10": 0.0, "HSE06-D3(BJ)": 0.34}, "dipole_e_Å": 1.97, "other_bonds_since_the_reactants": "In119–N121 formed, and In4–In119 parted"}, {"state": "the saddle", "is": "a saddle", "energy_eV": -0.32, "lengths_Å": {"N122–In3": 2.2, "H123–In119": 2.28, "N122–H123": 1.63}, "angles_deg": {"H123–N122–In3": 99, "N122–H123–In119": 99}, "imaginary_wavenumber_per_cm": 1096, "stiff_vibrations_per_cm": [1406, 1623, 3297, 3391, 3496], "bonded_neighbours_Å": {"In3": "N17 2.16, N15 2.16, N13 2.16, N122 2.20", "In119": "N121 2.42, In6 2.90, In1 3.36", "N122": "H124 1.02, N121 1.45, In3 2.20", "H123": "In1 1.98"}, "bader_charges_e": {"In3": 1.56, "In119": 0.34, "N122": -0.8, "H123": -0.15, "sum over the atoms from the gas": -0.6}, "moments_muB": {"cell": 1.0, "In119": 0.42, "In6": 0.17}, "gap_eV": {"r²SCAN+rVV10": 0.0, "HSE06-D3(BJ)": 0.0}, "dipole_e_Å": 1.97, "other_bonds_since_the_reactants": "In1–H123 and In119–N121 formed, and In4–In119 parted"}, {"state": "the path's end", "is": "a minimum", "energy_eV": -1.19, "lengths_Å": {"N122–In3": 2.14, "H123–In119": 2.11, "N122–H123": 3.3}, "stiff_vibrations_per_cm": [1425, 1622, 3215, 3382, 3439], "bonded_neighbours_Å": {"In3": "N122 2.14, N15 2.17, N13 2.17, N17 2.17", "In119": "H123 2.11, N121 2.37, In6 2.93", "N122": "H124 1.02, N121 1.45, In3 2.14", "H123": "In1 1.86, In119 2.11"}, "bader_charges_e": {"In3": 1.56, "In119": 0.44, "N122": -0.83, "H123": -0.43, "sum over the atoms from the gas": -1.01}, "moments_muB": {"cell": 1.0, "In119": 0.44, "In6": 0.19}, "gap_eV": {"r²SCAN+rVV10": 0.0, "HSE06-D3(BJ)": 0.0}, "dipole_e_Å": 1.89, "other_bonds_since_the_reactants": "In1–H123 and In119–N121 formed, and In1–In119 and In4–In119 parted"}]}, "structures": {"about": "Positions in Å of the reacting groups and the atoms that hold them, with the vacuum along +z. The slab is periodic in its plane, so two bonded atoms may be printed a cell apart. The minima and saddles are r²SCAN+rVV10's.", "the path's start": "In1 4.07 0.00 17.50; In3 1.01 1.76 17.07; In6 4.12 3.57 17.46; N13 2.07 -0.02 16.59; N15 -1.07 1.77 16.57; N17 2.08 3.55 16.62; In119 4.18 1.85 19.82; N121 1.70 2.41 20.16; N122 0.76 1.62 19.40; H123 0.89 0.63 19.62; H124 -0.21 1.87 19.61; H125 1.60 3.37 19.84; H126 1.44 2.39 21.15", "the saddle": "In1 4.02 0.04 17.43; In3 1.02 1.76 17.21; In6 4.10 3.57 17.36; N13 2.03 -0.02 16.53; N15 -1.05 1.77 16.62; N17 2.06 3.54 16.60; In119 4.36 2.26 19.93; N121 1.96 2.32 20.27; N122 1.57 1.33 19.30; H123 3.02 0.64 19.04; H124 0.91 0.67 19.73; H125 1.52 3.23 20.05; H126 1.64 2.06 21.20", "the path's end": "In1 4.04 0.03 17.31; In3 1.00 1.77 17.30; In6 4.08 3.55 17.34; N13 2.03 0.00 16.58; N15 -1.06 1.76 16.60; N17 2.05 3.54 16.60; In119 4.07 2.35 20.01; N121 1.71 2.50 20.25; N122 0.94 1.58 19.43; H123 4.02 0.44 19.12; H124 -0.04 1.69 19.71; H125 1.43 3.48 20.10; H126 1.52 2.29 21.22"}, "notes_on_the_results": {"doubts": ["In the path's start the surface's own atoms have moments of 0.9 μB in all, which the surface before the step lacks. The values include that change.", "The program warned of the lowest product in HSE06-D3(BJ) (gap may close).", "In the path's start, the saddle and the path's end the total moment doesn't fit the number of electrons, since levels are partly filled. That is no true spin state of one reacting site.", "In the lowest product the surface's own In9–In120 parted too. The equation doesn't show that, and its energy includes it.", "The single point of the path's start has a force of 0.28 eV/Å, where the run that made its structure had 0.01.", "The program warned of the electronic state or energy of the path's start (changed spin).", "The program warned of the electronic state or energy of the saddle (changed spin).", "The program warned of the electronic state or energy of the path's end (changed spin)."]}, "run_times": ["relaxations with the learned potential PET-MAD and D3(BJ) (120 atoms): 31 s on 8 vCPUs (AMD EPYC).", "search for the step's paths with the learned potential PET-MAD and D3(BJ) (126 atoms): 3,819 s on 16 vCPUs (AMD EPYC).", "r²SCAN+rVV10 relaxation in our DFT code, with the learned potential PET-MAD choosing the steps, 11 runs (120 to 126 atoms): 84 to 1,337 s each on 16 vCPUs (AMD EPYC, Intel Xeon).", "r²SCAN+rVV10 single point in our DFT code, with a search for lower electronic states, 17 runs (120 to 126 atoms): 342 to 4,247 s each on 16 vCPUs (AMD EPYC, AMD EPYC 9755, Intel Xeon).", "r²SCAN+rVV10 relaxation of a molecule in our DFT code, with the learned potential PET-MAD choosing the steps (6 atoms): 15 s on 8 vCPUs (AMD EPYC).", "r²SCAN+rVV10 single point of a molecule in our DFT code, with a search for lower electronic states (6 atoms): 13 s on 8 vCPUs (AMD EPYC).", "r²SCAN+rVV10 search for saddles and their ends in our DFT code, with the learned potential PET-MAD choosing the steps, 2 runs (126 atoms): 1,568 to 13,390 s each on 16 vCPUs (AMD EPYC, Intel Xeon).", "search for the lowest product with the learned potential PET-MAD and D3(BJ) (126 atoms): 303 s on 16 vCPUs (Intel Xeon).", "rev-vdW-DF2 single point in our DFT code, with a search for lower electronic states, 2 runs (120 to 126 atoms): 331 to 357 s each on 16 vCPUs (AMD EPYC, Intel Xeon).", "RPBE single point in our DFT code, with a search for lower electronic states, 2 runs (120 to 126 atoms): 171 to 719 s each on 16 vCPUs (AMD EPYC).", "HSE06-D3(BJ) single point in our DFT code, with a search for lower electronic states, 2 runs (120 to 126 atoms): 37 s each on one H100.", "rev-vdW-DF2 single point of a molecule in our DFT code, with a search for lower electronic states (6 atoms): 37 s on 8 vCPUs (Intel Xeon).", "RPBE single point of a molecule in our DFT code, with a search for lower electronic states (6 atoms): 21 s on 8 vCPUs (Intel Xeon).", "HSE06-D3(BJ) single point of a molecule in our DFT code, with a search for lower electronic states (6 atoms): 41 s on 8 vCPUs (Intel Xeon).", "rev-vdW-DF2 single points on 3 structures in our DFT code, with a search for lower electronic states (126 atoms): 891 s on 16 vCPUs (AMD EPYC).", "RPBE single points on 3 structures in our DFT code, with a search for lower electronic states (126 atoms): 1,004 s on 16 vCPUs (AMD EPYC).", "HSE06-D3(BJ) single points on 3 structures in our DFT code, with a search for lower electronic states (126 atoms): 150 s on one H100.", "r²SCAN+rVV10 force constants by finite differences in our DFT code, 4 runs (120 to 126 atoms): 3,805 to 7,207 s each on 16 vCPUs (AMD EPYC, Intel Xeon).", "r²SCAN+rVV10 force constants by finite differences in our DFT code (6 atoms): 208 s on 8 vCPUs (AMD EPYC 9755)."]}